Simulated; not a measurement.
{"material": "amorphous Ga₀.₇Zr₀.₃O₁.₄₁N₀.₁₆ on GaN", "family": "amorphous insulators on GaN and silicon carbide", "design": {"channel": "GaN", "host": "Ga", "guest": "Zr", "share": 0.3, "nitrogen": 0.1}, "what": "one periodic stack of amorphous Ga₀.₇Zr₀.₃O₁.₄₁N₀.₁₆ and GaN(0001), with two interfaces", "formula": "Ga152Zr14H18N128O73", "method": "Quenched from the melt with the learned potential PET-MAD, and partly relaxed in r²SCAN with the channel's inner planes held. The barriers use this stack's line-up, HSE06 edges for the channel, and dielectric-dependent PBE0 edges for the vibrating glass. The channel is two mirrored halves, whose backs are capped with hydrogen and face each other across a gap.", "check_against_measurements": {"summary": "Barriers for holes were compared with 18 photoemission values from three groups, mostly of simple oxides on GaN. A change of insulator within one group's values was 0.63 eV off, against 1.03 eV for predicting no change, but among the metal oxides alone it was hardly better than predicting no change. Barriers for electrons failed the same check (1.6 eV off, no better than no change), and oxynitrides, the interface's own dipole and the other properties are unchecked.", "properties": {"barrier for holes": {"bar": "missed, with an error in a change of 0.63 eV, where 0.5 was allowed and predicting no change gives 1.03", "least_change_taken_as_resolved": "0.65 eV"}}, "failed": {"barrier for electrons": "an error in a change of 1.63 eV, against a bar of 0.50 and 1.60 for predicting no change"}}, "known_limit": "Against 12 measured cases on GaN and SiC, ten of this method's conduction edges were within about 0.8 eV, as often high as low. MgO's was about 3 eV too low, and that of an oxide of Al and Ti 1.5 eV too high. So a change in the barrier for electrons between insulators was no better than predicting none.", "caveats": ["By our own rule, a cell is partly crystallised if its cations' strongest Bragg peak is over half a perfect crystal's. Glassy ones have 0.15 to 0.4 of it, and some lie between.", "The hybrid's gaps of these glasses can miss those of real films by about 2 eV either way. Silica's is 9.9 eV against a measured 8.9 (Afanas'ev and Stesmans, 2000), and MgO's barriers on GaN are 2.3 eV for holes and 0.1 for electrons, against a measured 1.2 and 2.8 (Supardan and colleagues, 2019)."], "against_photoemission": "This very pair wasn't compared. In the check's Ga₂O₃ on GaN, the insulator's conduction edge over the channel's valence edge is 0.38 eV below one group's measured value, and the barrier for holes is within 0.1 eV of one group's measured value. Nitrogen moves the valence edge, and this design may miss by another amount.", "quench_ps": 13.8, "partly_crystallised": false, "strongest_bragg_peak_of_the_cations": 0.299, "barriers_ev": {"electrons": 0.954, "holes": 0.58}, "r2scan_gap_at_one_k_point_ev": 2.081, "largest_force_left_ev_angstrom": 0.198, "structure_from_learned_potential": {"lattice_angstrom": [[9.567, 5.524, 0.0], [-9.567, 5.524, 0.0], [0.0, 0.0, 46.726]], "sites_fractional": [["Ga", 0.9974, 0.4968, 0.5987], ["Ga", 0.1638, 0.8355, 0.6009], ["Ga", 0.9958, 0.9975, 0.5999], ["Ga", 0.1662, 0.3342, 0.6001], ["Ga", 0.3341, 0.6684, 0.6004], ["Ga", 0.3335, 0.1669, 0.6007], ["Ga", 0.4962, 0.4966, 0.6012], ["Ga", 0.6618, 0.8329, 0.598], ["Ga", 0.4935, 0.9976, 0.6008], ["Ga", 0.6629, 0.3338, 0.6001], ["Ga", 0.8365, 0.6688, 0.5994], ["Ga", 0.8353, 0.1694, 0.5996], ["N", 0.1653, 0.6672, 0.588], ["N", 0.3307, 0.0002, 0.5863], ["N", 0.1648, 0.1656, 0.5879], ["N", 0.3334, 0.5013, 0.5867], ["N", 0.496, 0.834, 0.5856], ["N", 0.4978, 0.3332, 0.5863], ["N", 0.6646, 0.6644, 0.5879], ["N", 0.8311, 0.0003, 0.586], ["N", 0.6642, 0.1658, 0.5883], ["N", 0.8306, 0.4985, 0.5861], ["N", 0.9994, 0.8352, 0.5857], ["N", 0.0006, 0.3328, 0.5854], ["Ga", 0.167, 0.6674, 0.5453], ["Ga", 0.3331, 0.0002, 0.5449], ["Ga", 0.1666, 0.1663, 0.5453], ["Ga", 0.3334, 0.5002, 0.545], ["Ga", 0.4991, 0.8337, 0.5444], ["Ga", 0.4996, 0.3334, 0.5448], ["Ga", 0.6661, 0.6657, 0.5451], ["Ga", 0.8336, 0.0003, 0.5445], ["Ga", 0.6661, 0.1663, 0.5454], ["Ga", 0.8328, 0.4996, 0.5446], ["Ga", 0.0003, 0.8336, 0.5445], ["Ga", 0.0003, 0.3332, 0.5442], ["N", 0.0, 0.5, 0.5312], ["N", 0.1667, 0.8333, 0.5312], ["N", 0.0, 0.0, 0.5312], ["N", 0.1667, 0.3333, 0.5312], ["N", 0.3333, 0.6667, 0.5312], ["N", 0.3333, 0.1667, 0.5312], ["N", 0.5, 0.5, 0.5312], ["N", 0.6667, 0.8333, 0.5312], ["N", 0.5, 0.0, 0.5312], ["N", 0.6667, 0.3333, 0.5312], ["N", 0.8333, 0.6667, 0.5312], ["N", 0.8333, 0.1667, 0.5312], ["Ga", 0.0, 0.5, 0.4893], ["Ga", 0.1667, 0.8333, 0.4893], ["Ga", 0.0, 0.0, 0.4893], ["Ga", 0.1667, 0.3333, 0.4893], ["Ga", 0.3333, 0.6667, 0.4893], ["Ga", 0.3333, 0.1667, 0.4893], ["Ga", 0.5, 0.5, 0.4893], ["Ga", 0.6667, 0.8333, 0.4893], ["Ga", 0.5, 0.0, 0.4893], ["Ga", 0.6667, 0.3333, 0.4893], ["Ga", 0.8333, 0.6667, 0.4893], ["Ga", 0.8333, 0.1667, 0.4893], ["N", 0.1667, 0.6667, 0.4756], ["N", 0.3333, 1.0, 0.4756], ["N", 0.1667, 0.1667, 0.4756], ["N", 0.3333, 0.5, 0.4756], ["N", 0.5, 0.8333, 0.4756], ["N", 0.5, 0.3333, 0.4756], ["N", 0.6667, 0.6667, 0.4756], ["N", 0.8333, 1.0, 0.4756], ["N", 0.6667, 0.1667, 0.4756], ["N", 0.8333, 0.5, 0.4756], ["N", 0.0, 0.8333, 0.4756], ["N", 1.0, 0.3333, 0.4756], ["Ga", 0.1667, 0.6667, 0.4337], ["Ga", 0.3333, 1.0, 0.4337], ["Ga", 0.1667, 0.1667, 0.4337], ["Ga", 0.3333, 0.5, 0.4337], ["Ga", 0.5, 0.8333, 0.4337], ["Ga", 0.5, 0.3333, 0.4337], ["Ga", 0.6667, 0.6667, 0.4337], ["Ga", 0.8333, 1.0, 0.4337], ["Ga", 0.6667, 0.1667, 0.4337], ["Ga", 0.8333, 0.5, 0.4337], ["Ga", 0.0, 0.8333, 0.4337], ["Ga", 1.0, 0.3333, 0.4337], ["N", 0.0, 0.5, 0.42], ["N", 0.1667, 0.8333, 0.42], ["N", 0.0, 0.0, 0.42], ["N", 0.1667, 0.3333, 0.42], ["N", 0.3333, 0.6667, 0.42], ["N", 0.3333, 0.1667, 0.42], ["N", 0.5, 0.5, 0.42], ["N", 0.6667, 0.8333, 0.42], ["N", 0.5, 0.0, 0.42], ["N", 0.6667, 0.3333, 0.42], ["N", 0.8333, 0.6667, 0.42], ["N", 0.8333, 0.1667, 0.42], ["Ga", 0.0, 0.5, 0.3781], ["Ga", 0.1667, 0.8333, 0.3781], ["Ga", 0.0, 0.0, 0.3781], ["Ga", 0.1667, 0.3333, 0.3781], ["Ga", 0.3333, 0.6667, 0.3781], ["Ga", 0.3333, 0.1667, 0.3781], ["Ga", 0.5, 0.5, 0.3781], ["Ga", 0.6667, 0.8333, 0.3781], ["Ga", 0.5, 0.0, 0.3781], ["Ga", 0.6667, 0.3333, 0.3781], ["Ga", 0.8333, 0.6667, 0.3781], ["Ga", 0.8333, 0.1667, 0.3781], ["N", 0.1667, 0.6667, 0.3644], ["N", 0.3333, 1.0, 0.3644], ["N", 0.1667, 0.1667, 0.3644], ["N", 0.3333, 0.5, 0.3644], ["N", 0.5, 0.8333, 0.3644], ["N", 0.5, 0.3333, 0.3644], ["N", 0.6667, 0.6667, 0.3644], ["N", 0.8333, 1.0, 0.3644], ["N", 0.6667, 0.1667, 0.3644], ["N", 0.8333, 0.5, 0.3644], ["N", 0.0, 0.8333, 0.3644], ["N", 1.0, 0.3333, 0.3644], ["H", 0.3333, 1.0, 0.3426], ["H", 0.1667, 0.1667, 0.3426], ["H", 0.3333, 0.5, 0.3426], ["H", 0.5, 0.8333, 0.3426], ["H", 0.6667, 0.6667, 0.3426], ["H", 0.6667, 0.1667, 0.3426], ["H", 0.8333, 0.5, 0.3426], ["H", 0.0, 0.8333, 0.3426], ["H", 1.0, 0.3333, 0.3426], ["Ga", 0.003, 0.5007, 0.0001], ["Ga", 0.1736, 0.835, 0.0008], ["Ga", 0.0062, 0.0044, 0.9996], ["Ga", 0.1744, 0.3365, 0.0004], ["Ga", 0.3371, 0.6706, 0.9987], ["Ga", 0.3399, 0.168, 0.0006], ["Ga", 0.5028, 0.5015, 0.999], ["Ga", 0.6719, 0.8392, 0.0], ["Ga", 0.5013, 0.0019, 0.0013], ["Ga", 0.6681, 0.3355, 0.0013], ["Ga", 0.8431, 0.6712, 0.0019], ["Ga", 0.8372, 0.1725, 0.9989], ["N", 0.1697, 0.6666, 0.0137], ["N", 0.3355, 0.0014, 0.0149], ["N", 0.1718, 0.1692, 0.0135], ["N", 0.3393, 0.5055, 0.0138], ["N", 0.5033, 0.8346, 0.0137], ["N", 0.5035, 0.3388, 0.0144], ["N", 0.6715, 0.6699, 0.0121], ["N", 0.8383, 0.0047, 0.0127], ["N", 0.6698, 0.1685, 0.0139], ["N", 0.8374, 0.5007, 0.0144], ["N", 0.0079, 0.8397, 0.0143], ["N", 0.005, 0.3343, 0.0133], ["Ga", 0.1672, 0.6664, 0.0554], ["Ga", 0.3334, 0.0002, 0.056], ["Ga", 0.1674, 0.1669, 0.0553], ["Ga", 0.3344, 0.5011, 0.0553], ["Ga", 0.4998, 0.8329, 0.0555], ["Ga", 0.5005, 0.3344, 0.0557], ["Ga", 0.6668, 0.6667, 0.055], ["Ga", 0.8341, 0.001, 0.0551], ["Ga", 0.6673, 0.1669, 0.0556], ["Ga", 0.834, 0.4997, 0.0559], ["Ga", 0.0016, 0.8348, 0.0558], ["Ga", 0.0006, 0.3333, 0.0553], ["N", 0.0, 0.5, 0.0693], ["N", 0.1667, 0.8333, 0.0693], ["N", 0.0, 0.0, 0.0693], ["N", 0.1667, 0.3333, 0.0693], ["N", 0.3333, 0.6667, 0.0693], ["N", 0.3333, 0.1667, 0.0693], ["N", 0.5, 0.5, 0.0693], ["N", 0.6667, 0.8333, 0.0693], ["N", 0.5, 0.0, 0.0693], ["N", 0.6667, 0.3333, 0.0693], ["N", 0.8333, 0.6667, 0.0693], ["N", 0.8333, 0.1667, 0.0693], ["Ga", 0.0, 0.5, 0.1112], ["Ga", 0.1667, 0.8333, 0.1112], ["Ga", 0.0, 0.0, 0.1112], ["Ga", 0.1667, 0.3333, 0.1112], ["Ga", 0.3333, 0.6667, 0.1112], ["Ga", 0.3333, 0.1667, 0.1112], ["Ga", 0.5, 0.5, 0.1112], ["Ga", 0.6667, 0.8333, 0.1112], ["Ga", 0.5, 0.0, 0.1112], ["Ga", 0.6667, 0.3333, 0.1112], ["Ga", 0.8333, 0.6667, 0.1112], ["Ga", 0.8333, 0.1667, 0.1112], ["N", 0.1667, 0.6667, 0.1249], ["N", 0.3333, 1.0, 0.1249], ["N", 0.1667, 0.1667, 0.1249], ["N", 0.3333, 0.5, 0.1249], ["N", 0.5, 0.8333, 0.1249], ["N", 0.5, 0.3333, 0.1249], ["N", 0.6667, 0.6667, 0.1249], ["N", 0.8333, 1.0, 0.1249], ["N", 0.6667, 0.1667, 0.1249], ["N", 0.8333, 0.5, 0.1249], ["N", 0.0, 0.8333, 0.1249], ["N", 1.0, 0.3333, 0.1249], ["Ga", 0.1667, 0.6667, 0.1667], ["Ga", 0.3333, 1.0, 0.1667], ["Ga", 0.1667, 0.1667, 0.1667], ["Ga", 0.3333, 0.5, 0.1667], ["Ga", 0.5, 0.8333, 0.1667], ["Ga", 0.5, 0.3333, 0.1667], ["Ga", 0.6667, 0.6667, 0.1667], ["Ga", 0.8333, 1.0, 0.1667], ["Ga", 0.6667, 0.1667, 0.1667], ["Ga", 0.8333, 0.5, 0.1667], ["Ga", 0.0, 0.8333, 0.1667], ["Ga", 1.0, 0.3333, 0.1667], ["N", 0.0, 0.5, 0.1804], ["N", 0.1667, 0.8333, 0.1804], ["N", 0.0, 0.0, 0.1804], ["N", 0.1667, 0.3333, 0.1804], ["N", 0.3333, 0.6667, 0.1804], ["N", 0.3333, 0.1667, 0.1804], ["N", 0.5, 0.5, 0.1804], ["N", 0.6667, 0.8333, 0.1804], ["N", 0.5, 0.0, 0.1804], ["N", 0.6667, 0.3333, 0.1804], ["N", 0.8333, 0.6667, 0.1804], ["N", 0.8333, 0.1667, 0.1804], ["Ga", 0.0, 0.5, 0.2223], ["Ga", 0.1667, 0.8333, 0.2223], ["Ga", 0.0, 0.0, 0.2223], ["Ga", 0.1667, 0.3333, 0.2223], ["Ga", 0.3333, 0.6667, 0.2223], ["Ga", 0.3333, 0.1667, 0.2223], ["Ga", 0.5, 0.5, 0.2223], ["Ga", 0.6667, 0.8333, 0.2223], ["Ga", 0.5, 0.0, 0.2223], ["Ga", 0.6667, 0.3333, 0.2223], ["Ga", 0.8333, 0.6667, 0.2223], ["Ga", 0.8333, 0.1667, 0.2223], ["N", 0.1667, 0.6667, 0.236], ["N", 0.3333, 1.0, 0.236], ["N", 0.1667, 0.1667, 0.236], ["N", 0.3333, 0.5, 0.236], ["N", 0.5, 0.8333, 0.236], ["N", 0.5, 0.3333, 0.236], ["N", 0.6667, 0.6667, 0.236], ["N", 0.8333, 1.0, 0.236], ["N", 0.6667, 0.1667, 0.236], ["N", 0.8333, 0.5, 0.236], ["N", 0.0, 0.8333, 0.236], ["N", 1.0, 0.3333, 0.236], ["H", 0.3333, 1.0, 0.2579], ["H", 0.1667, 0.1667, 0.2579], ["H", 0.3333, 0.5, 0.2579], ["H", 0.5, 0.8333, 0.2579], ["H", 0.6667, 0.6667, 0.2579], ["H", 0.6667, 0.1667, 0.2579], ["H", 0.8333, 0.5, 0.2579], ["H", 0.0, 0.8333, 0.2579], ["H", 1.0, 0.3333, 0.2579], ["Ga", 0.986, 0.8375, 0.6617], ["O", 0.9029, 0.3545, 0.8306], ["Zr", 0.8347, 0.5022, 0.9367], ["O", 0.5494, 0.7381, 0.8421], ["Zr", 0.5032, 0.8513, 0.6657], ["O", 0.779, 0.8253, 0.7938], ["O", 0.9202, 0.8519, 0.8492], ["O", 0.7626, 0.617, 0.9156], ["O", 0.7738, 0.3156, 0.915], ["O", 0.4865, 0.9995, 0.9624], ["O", 0.2082, 0.2135, 0.9134], ["O", 0.8774, 0.6701, 0.6378], ["Ga", 0.7133, 0.491, 0.8256], ["O", 0.3068, 0.7441, 0.9018], ["O", 0.4323, 0.1914, 0.6913], ["Ga", 0.9122, 0.2714, 0.9212], ["Zr", 0.3924, 0.2962, 0.7223], ["Ga", 0.3409, 0.8512, 0.9379], ["O", 0.2631, 0.5596, 0.7392], ["Ga", 0.504, 0.6759, 0.9443], ["O", 0.3653, 0.6772, 0.6401], ["O", 0.5253, 0.8819, 0.7443], ["O", 0.6739, 0.1622, 0.725], ["O", 0.0984, 0.3048, 0.7498], ["O", 0.8744, 0.6145, 0.8077], ["Ga", 0.1262, 0.6027, 0.8884], ["O", 0.6633, 0.3624, 0.6402], ["Ga", 0.0312, 0.0591, 0.9218], ["O", 0.6348, 0.0466, 0.8081], ["O", 0.8947, 0.6752, 0.9642], ["O", 0.4791, 0.7112, 0.7834], ["N", 0.7134, 0.5402, 0.8627], ["Ga", 0.7504, 0.2356, 0.8095], ["Ga", 0.5062, 0.3366, 0.6608], ["O", 0.9934, 0.6197, 0.9084], ["O", 0.6569, 0.6857, 0.7394], ["Ga", 0.4866, 0.0154, 0.7293], ["N", 0.1238, 0.9605, 0.6889], ["O", 0.8294, 0.1679, 0.9592], ["O", 0.5481, 0.2989, 0.7513], ["Ga", 0.8016, 0.8459, 0.7542], ["O", 0.8321, 0.7615, 0.6872], ["O", 0.1067, 0.608, 0.7846], ["O", 0.407, 0.4321, 0.7568], ["Ga", 0.3484, 0.314, 0.9422], ["O", 0.8879, 0.0907, 0.9132], ["N", 0.8899, 0.0277, 0.7386], ["Ga", 0.599, 0.6936, 0.8084], ["O", 0.2159, 0.5641, 0.8583], ["O", 0.1847, 0.8321, 0.9606], ["O", 0.7071, 0.9771, 0.6847], ["Ga", 0.1854, 0.8585, 0.8326], ["O", 0.3898, 0.0002, 0.7644], ["Ga", 0.2241, 0.9989, 0.892], ["O", 0.6613, 0.84, 0.9592], ["O", 0.6749, 0.3435, 0.9621], ["Ga", 0.0521, 0.9831, 0.7227], ["O", 0.9478, 0.8081, 0.7439], ["Zr", 0.5517, 0.1696, 0.9322], ["Zr", 0.4196, 0.6779, 0.8736], ["Ga", 0.2504, 0.0456, 0.7776], ["O", 0.0121, 0.9856, 0.9601], ["O", 0.2004, 0.3519, 0.9609], ["O", 0.1491, 0.4949, 0.682], ["O", 0.6056, 0.0313, 0.9152], ["Ga", 0.9483, 0.1671, 0.7688], ["O", 0.3199, 0.213, 0.7994], ["Ga", 0.1918, 0.3377, 0.8853], ["O", 0.4895, 0.5061, 0.9578], ["O", 0.261, 0.0112, 0.8554], ["O", 0.3611, 0.1767, 0.6398], ["O", 0.4592, 0.9731, 0.64], ["Ga", 0.8033, 0.1035, 0.7133], ["O", 0.5009, 0.3245, 0.9146], ["Ga", 0.4937, 0.3555, 0.785], ["Zr", 0.3304, 0.507, 0.6657], ["Zr", 0.4719, 0.683, 0.737], ["O", 0.8399, 0.4993, 0.6913], ["O", 0.5603, 0.4562, 0.6962], ["O", 0.3725, 0.1871, 0.9622], ["Zr", 0.4692, 0.8944, 0.7911], ["O", 0.2216, 0.1097, 0.7424], ["O", 0.4562, 0.6814, 0.6926], ["Ga", 0.9557, 0.92, 0.8131], ["O", 0.1663, 0.3563, 0.6393], ["Ga", 0.7217, 0.003, 0.9373], ["O", 0.3235, 0.8239, 0.8198], ["O", 0.6529, 0.8574, 0.6369], ["Ga", 0.7318, 0.3199, 0.7493], ["N", 0.3368, 0.6749, 0.9568], ["O", 0.2772, 0.3609, 0.7], ["O", 0.5754, 0.5178, 0.8068], ["Ga", 0.8172, 0.996, 0.6529], ["O", 0.1567, 0.8623, 0.6395], ["N", 0.1046, 0.8909, 0.7979], ["Zr", 0.5795, 0.5082, 0.8941], ["O", 0.8352, 0.2566, 0.7728], ["O", 0.1349, 0.2154, 0.8565], ["Ga", 0.1801, 0.2465, 0.8193], ["Ga", 0.1296, 0.3935, 0.7148], ["O", 0.9615, 0.4555, 0.6375], ["O", 0.4664, 0.4674, 0.6411], ["Ga", 0.8387, 0.5017, 0.6535], ["Ga", 0.0316, 0.8329, 0.945], ["O", 0.9547, 0.965, 0.6394], ["Zr", 0.305, 0.0073, 0.6678], ["N", 0.0396, 0.9006, 0.9074], ["N", 0.2004, 0.4168, 0.8072], ["O", 0.9549, 0.2554, 0.6962], ["Zr", 0.9072, 0.7119, 0.8766], ["O", 0.8298, 0.5136, 0.7478], ["O", 0.5537, 0.6919, 0.9065], ["O", 0.3808, 0.4755, 0.8805], ["O", 0.0058, 0.4845, 0.96], ["O", 0.6421, 0.3227, 0.8063], ["Ga", 0.0071, 0.3401, 0.6588], ["Ga", 0.2515, 0.4456, 0.77], ["Zr", 0.7585, 0.5987, 0.7114], ["O", 0.0681, 0.6932, 0.8555], ["O", 0.4085, 0.9299, 0.6949], ["O", 0.009, 0.1058, 0.8006], ["N", 0.0957, 0.416, 0.908], ["Zr", 0.9813, 0.6762, 0.7741], ["Ga", 0.1743, 0.4972, 0.9449], ["O", 0.8661, 0.1717, 0.6392], ["Zr", 0.0923, 0.509, 0.8216], ["O", 0.3567, 0.0134, 0.9168]]}, "structure_after_r2scan": {"lattice_angstrom": [[9.567, 5.524, 0.0], [-9.567, 5.524, 0.0], [0.0, 0.0, 46.726]], "sites_fractional": [["Ga", 0.9957, 0.4964, 0.599], ["Ga", 0.1624, 0.8357, 0.6012], ["Ga", 0.9934, 0.9968, 0.6006], ["Ga", 0.1643, 0.334, 0.6003], ["Ga", 0.3332, 0.6684, 0.6009], ["Ga", 0.3319, 0.1662, 0.6008], ["Ga", 0.4941, 0.4961, 0.6015], ["Ga", 0.6605, 0.8334, 0.5988], ["Ga", 0.4917, 0.9969, 0.6014], ["Ga", 0.6615, 0.3343, 0.6005], ["Ga", 0.8351, 0.6686, 0.5996], ["Ga", 0.8338, 0.1692, 0.5999], ["N", 0.1642, 0.6671, 0.5883], ["N", 0.3296, 1.0, 0.5864], ["N", 0.1628, 0.1649, 0.5881], ["N", 0.3318, 0.5012, 0.5868], ["N", 0.495, 0.8341, 0.5859], ["N", 0.4965, 0.3334, 0.5864], ["N", 0.6631, 0.6648, 0.5882], ["N", 0.8297, 0.0003, 0.5862], ["N", 0.6626, 0.1659, 0.5886], ["N", 0.8294, 0.4985, 0.5861], ["N", 0.9978, 0.8352, 0.5858], ["N", 0.9989, 0.3327, 0.5855], ["Ga", 0.1669, 0.6673, 0.5456], ["Ga", 0.333, 0.0, 0.5451], ["Ga", 0.1663, 0.1663, 0.5456], ["Ga", 0.3334, 0.5004, 0.5452], ["Ga", 0.4989, 0.8337, 0.5447], ["Ga", 0.4995, 0.3334, 0.545], ["Ga", 0.6659, 0.6658, 0.5455], ["Ga", 0.8334, 0.0003, 0.5447], ["Ga", 0.6657, 0.1663, 0.5457], ["Ga", 0.8326, 0.4996, 0.5447], ["Ga", 0.0002, 0.8339, 0.5447], ["Ga", 0.0001, 0.3331, 0.5444], ["N", 0.0, 0.5, 0.5312], ["N", 0.1667, 0.8333, 0.5312], ["N", 0.0, 0.0, 0.5312], ["N", 0.1667, 0.3333, 0.5312], ["N", 0.3333, 0.6667, 0.5312], ["N", 0.3333, 0.1667, 0.5312], ["N", 0.5, 0.5, 0.5312], ["N", 0.6667, 0.8333, 0.5312], ["N", 0.5, 0.0, 0.5312], ["N", 0.6667, 0.3333, 0.5312], ["N", 0.8333, 0.6667, 0.5312], ["N", 0.8333, 0.1667, 0.5312], ["Ga", 0.0, 0.5, 0.4893], ["Ga", 0.1667, 0.8333, 0.4893], ["Ga", 0.0, 0.0, 0.4893], ["Ga", 0.1667, 0.3333, 0.4893], ["Ga", 0.3333, 0.6667, 0.4893], ["Ga", 0.3333, 0.1667, 0.4893], ["Ga", 0.5, 0.5, 0.4893], ["Ga", 0.6667, 0.8333, 0.4893], ["Ga", 0.5, 0.0, 0.4893], ["Ga", 0.6667, 0.3333, 0.4893], ["Ga", 0.8333, 0.6667, 0.4893], ["Ga", 0.8333, 0.1667, 0.4893], ["N", 0.1667, 0.6667, 0.4756], ["N", 0.3333, 1.0, 0.4756], ["N", 0.1667, 0.1667, 0.4756], ["N", 0.3333, 0.5, 0.4756], ["N", 0.5, 0.8333, 0.4756], ["N", 0.5, 0.3333, 0.4756], ["N", 0.6667, 0.6667, 0.4756], ["N", 0.8333, 1.0, 0.4756], ["N", 0.6667, 0.1667, 0.4756], ["N", 0.8333, 0.5, 0.4756], ["N", 0.0, 0.8333, 0.4756], ["N", 1.0, 0.3333, 0.4756], ["Ga", 0.1667, 0.6667, 0.4337], ["Ga", 0.3333, 1.0, 0.4337], ["Ga", 0.1667, 0.1667, 0.4337], ["Ga", 0.3333, 0.5, 0.4337], ["Ga", 0.5, 0.8333, 0.4337], ["Ga", 0.5, 0.3333, 0.4337], ["Ga", 0.6667, 0.6667, 0.4337], ["Ga", 0.8333, 1.0, 0.4337], ["Ga", 0.6667, 0.1667, 0.4337], ["Ga", 0.8333, 0.5, 0.4337], ["Ga", 0.0, 0.8333, 0.4337], ["Ga", 1.0, 0.3333, 0.4337], ["N", 0.0, 0.5, 0.42], ["N", 0.1667, 0.8333, 0.42], ["N", 0.0, 0.0, 0.42], ["N", 0.1667, 0.3333, 0.42], ["N", 0.3333, 0.6667, 0.42], ["N", 0.3333, 0.1667, 0.42], ["N", 0.5, 0.5, 0.42], ["N", 0.6667, 0.8333, 0.42], ["N", 0.5, 0.0, 0.42], ["N", 0.6667, 0.3333, 0.42], ["N", 0.8333, 0.6667, 0.42], ["N", 0.8333, 0.1667, 0.42], ["Ga", 0.0, 0.5, 0.3781], ["Ga", 0.1667, 0.8333, 0.3781], ["Ga", 0.0, 0.0, 0.3781], ["Ga", 0.1667, 0.3333, 0.3781], ["Ga", 0.3333, 0.6667, 0.3781], ["Ga", 0.3333, 0.1667, 0.3781], ["Ga", 0.5, 0.5, 0.3781], ["Ga", 0.6667, 0.8333, 0.3781], ["Ga", 0.5, 0.0, 0.3781], ["Ga", 0.6667, 0.3333, 0.3781], ["Ga", 0.8333, 0.6667, 0.3781], ["Ga", 0.8333, 0.1667, 0.3781], ["N", 0.1667, 0.6667, 0.3644], ["N", 0.3333, 1.0, 0.3644], ["N", 0.1667, 0.1667, 0.3644], ["N", 0.3333, 0.5, 0.3644], ["N", 0.5, 0.8333, 0.3644], ["N", 0.5, 0.3333, 0.3644], ["N", 0.6667, 0.6667, 0.3644], ["N", 0.8333, 1.0, 0.3644], ["N", 0.6667, 0.1667, 0.3644], ["N", 0.8333, 0.5, 0.3644], ["N", 0.0, 0.8333, 0.3644], ["N", 1.0, 0.3333, 0.3644], ["H", 0.3333, 1.0, 0.3426], ["H", 0.1667, 0.1667, 0.3426], ["H", 0.3333, 0.5, 0.3426], ["H", 0.5, 0.8333, 0.3426], ["H", 0.6667, 0.6667, 0.3426], ["H", 0.6667, 0.1667, 0.3426], ["H", 0.8333, 0.5, 0.3426], ["H", 0.0, 0.8333, 0.3426], ["H", 1.0, 0.3333, 0.3426], ["Ga", 0.0017, 0.4983, 0.9999], ["Ga", 0.1727, 0.8326, 0.0005], ["Ga", 0.0049, 0.0013, 0.9992], ["Ga", 0.1729, 0.3336, 0.0006], ["Ga", 0.336, 0.6677, 0.9987], ["Ga", 0.3381, 0.1651, 0.0005], ["Ga", 0.5007, 0.498, 0.999], ["Ga", 0.6703, 0.8361, 0.9998], ["Ga", 0.5003, 0.9993, 0.0011], ["Ga", 0.6665, 0.3325, 0.0011], ["Ga", 0.8413, 0.6682, 0.0014], ["Ga", 0.8358, 0.1693, 0.9988], ["N", 0.1689, 0.6645, 0.0136], ["N", 0.3346, 0.999, 0.0148], ["N", 0.1701, 0.1661, 0.0135], ["N", 0.3381, 0.503, 0.0139], ["N", 0.5025, 0.8325, 0.0137], ["N", 0.5023, 0.336, 0.0144], ["N", 0.6701, 0.6672, 0.0121], ["N", 0.8372, 0.0017, 0.0126], ["N", 0.6688, 0.1661, 0.0139], ["N", 0.8361, 0.4985, 0.0142], ["N", 0.0066, 0.8366, 0.014], ["N", 0.0035, 0.332, 0.0133], ["Ga", 0.1672, 0.6663, 0.0553], ["Ga", 0.3333, 1.0, 0.056], ["Ga", 0.1671, 0.1665, 0.0553], ["Ga", 0.3342, 0.5009, 0.0553], ["Ga", 0.4998, 0.8328, 0.0554], ["Ga", 0.5002, 0.3341, 0.0557], ["Ga", 0.6665, 0.6663, 0.0549], ["Ga", 0.8341, 0.0006, 0.055], ["Ga", 0.6671, 0.1665, 0.0555], ["Ga", 0.8339, 0.4995, 0.0557], ["Ga", 0.0015, 0.8344, 0.0556], ["Ga", 0.0003, 0.333, 0.0552], ["N", 0.0, 0.5, 0.0693], ["N", 0.1667, 0.8333, 0.0693], ["N", 0.0, 0.0, 0.0693], ["N", 0.1667, 0.3333, 0.0693], ["N", 0.3333, 0.6667, 0.0693], ["N", 0.3333, 0.1667, 0.0693], ["N", 0.5, 0.5, 0.0693], ["N", 0.6667, 0.8333, 0.0693], ["N", 0.5, 0.0, 0.0693], ["N", 0.6667, 0.3333, 0.0693], ["N", 0.8333, 0.6667, 0.0693], ["N", 0.8333, 0.1667, 0.0693], ["Ga", 0.0, 0.5, 0.1112], ["Ga", 0.1667, 0.8333, 0.1112], ["Ga", 0.0, 0.0, 0.1112], ["Ga", 0.1667, 0.3333, 0.1112], ["Ga", 0.3333, 0.6667, 0.1112], ["Ga", 0.3333, 0.1667, 0.1112], ["Ga", 0.5, 0.5, 0.1112], ["Ga", 0.6667, 0.8333, 0.1112], ["Ga", 0.5, 0.0, 0.1112], ["Ga", 0.6667, 0.3333, 0.1112], ["Ga", 0.8333, 0.6667, 0.1112], ["Ga", 0.8333, 0.1667, 0.1112], ["N", 0.1667, 0.6667, 0.1249], ["N", 0.3333, 1.0, 0.1249], ["N", 0.1667, 0.1667, 0.1249], ["N", 0.3333, 0.5, 0.1249], ["N", 0.5, 0.8333, 0.1249], ["N", 0.5, 0.3333, 0.1249], ["N", 0.6667, 0.6667, 0.1249], ["N", 0.8333, 1.0, 0.1249], ["N", 0.6667, 0.1667, 0.1249], ["N", 0.8333, 0.5, 0.1249], ["N", 0.0, 0.8333, 0.1249], ["N", 1.0, 0.3333, 0.1249], ["Ga", 0.1667, 0.6667, 0.1667], ["Ga", 0.3333, 1.0, 0.1667], ["Ga", 0.1667, 0.1667, 0.1667], ["Ga", 0.3333, 0.5, 0.1667], ["Ga", 0.5, 0.8333, 0.1667], ["Ga", 0.5, 0.3333, 0.1667], ["Ga", 0.6667, 0.6667, 0.1667], ["Ga", 0.8333, 1.0, 0.1667], ["Ga", 0.6667, 0.1667, 0.1667], ["Ga", 0.8333, 0.5, 0.1667], ["Ga", 0.0, 0.8333, 0.1667], ["Ga", 1.0, 0.3333, 0.1667], ["N", 0.0, 0.5, 0.1804], ["N", 0.1667, 0.8333, 0.1804], ["N", 0.0, 0.0, 0.1804], ["N", 0.1667, 0.3333, 0.1804], ["N", 0.3333, 0.6667, 0.1804], ["N", 0.3333, 0.1667, 0.1804], ["N", 0.5, 0.5, 0.1804], ["N", 0.6667, 0.8333, 0.1804], ["N", 0.5, 0.0, 0.1804], ["N", 0.6667, 0.3333, 0.1804], ["N", 0.8333, 0.6667, 0.1804], ["N", 0.8333, 0.1667, 0.1804], ["Ga", 0.0, 0.5, 0.2223], ["Ga", 0.1667, 0.8333, 0.2223], ["Ga", 0.0, 0.0, 0.2223], ["Ga", 0.1667, 0.3333, 0.2223], ["Ga", 0.3333, 0.6667, 0.2223], ["Ga", 0.3333, 0.1667, 0.2223], ["Ga", 0.5, 0.5, 0.2223], ["Ga", 0.6667, 0.8333, 0.2223], ["Ga", 0.5, 0.0, 0.2223], ["Ga", 0.6667, 0.3333, 0.2223], ["Ga", 0.8333, 0.6667, 0.2223], ["Ga", 0.8333, 0.1667, 0.2223], ["N", 0.1667, 0.6667, 0.236], ["N", 0.3333, 1.0, 0.236], ["N", 0.1667, 0.1667, 0.236], ["N", 0.3333, 0.5, 0.236], ["N", 0.5, 0.8333, 0.236], ["N", 0.5, 0.3333, 0.236], ["N", 0.6667, 0.6667, 0.236], ["N", 0.8333, 1.0, 0.236], ["N", 0.6667, 0.1667, 0.236], ["N", 0.8333, 0.5, 0.236], ["N", 0.0, 0.8333, 0.236], ["N", 1.0, 0.3333, 0.236], ["H", 0.3333, 1.0, 0.2579], ["H", 0.1667, 0.1667, 0.2579], ["H", 0.3333, 0.5, 0.2579], ["H", 0.5, 0.8333, 0.2579], ["H", 0.6667, 0.6667, 0.2579], ["H", 0.6667, 0.1667, 0.2579], ["H", 0.8333, 0.5, 0.2579], ["H", 0.0, 0.8333, 0.2579], ["H", 1.0, 0.3333, 0.2579], ["Ga", 0.9814, 0.8354, 0.6624], ["O", 0.8992, 0.3472, 0.833], ["Zr", 0.8294, 0.4941, 0.9364], ["O", 0.5483, 0.7186, 0.8432], ["Zr", 0.5011, 0.8512, 0.6669], ["O", 0.7776, 0.8144, 0.7939], ["O", 0.9129, 0.8363, 0.8489], ["O", 0.7556, 0.6043, 0.9138], ["O", 0.7709, 0.3075, 0.915], ["O", 0.4838, 0.9928, 0.9622], ["O", 0.2047, 0.2076, 0.9137], ["O", 0.8755, 0.6696, 0.6379], ["Ga", 0.7124, 0.4703, 0.8236], ["O", 0.3014, 0.7346, 0.9019], ["O", 0.425, 0.1907, 0.6913], ["Ga", 0.9089, 0.2629, 0.9217], ["Zr", 0.3795, 0.2878, 0.7222], ["Ga", 0.3376, 0.8429, 0.9379], ["O", 0.2512, 0.5564, 0.7387], ["Ga", 0.5009, 0.6675, 0.9441], ["O", 0.3641, 0.6776, 0.6405], ["O", 0.5153, 0.8694, 0.7453], ["O", 0.6674, 0.1585, 0.7298], ["O", 0.0937, 0.2957, 0.7493], ["O", 0.8805, 0.6003, 0.8088], ["Ga", 0.1218, 0.5898, 0.889], ["O", 0.66, 0.3653, 0.6403], ["Ga", 0.0293, 0.0507, 0.9213], ["O", 0.6292, 0.0293, 0.8107], ["O", 0.8863, 0.6684, 0.9633], ["O", 0.4768, 0.7013, 0.7844], ["N", 0.708, 0.518, 0.8611], ["Ga", 0.7554, 0.2155, 0.8118], ["Ga", 0.5021, 0.337, 0.6611], ["O", 0.9869, 0.608, 0.9078], ["O", 0.6507, 0.6779, 0.7395], ["Ga", 0.4826, 0.0081, 0.7313], ["N", 0.1194, 0.959, 0.6892], ["O", 0.8249, 0.1602, 0.9592], ["O", 0.5297, 0.2957, 0.7516], ["Ga", 0.7958, 0.8374, 0.7542], ["O", 0.8273, 0.7543, 0.6879], ["O", 0.1041, 0.5992, 0.7836], ["O", 0.3944, 0.4363, 0.7561], ["Ga", 0.3454, 0.3067, 0.942], ["O", 0.8849, 0.0821, 0.9131], ["N", 0.8845, 0.0193, 0.7386], ["Ga", 0.5994, 0.6835, 0.8088], ["O", 0.2087, 0.5497, 0.8587], ["O", 0.1808, 0.8248, 0.9604], ["O", 0.7035, 0.9804, 0.6858], ["Ga", 0.182, 0.847, 0.8324], ["O", 0.3869, 0.9933, 0.7665], ["Ga", 0.2196, 0.9844, 0.8916], ["O", 0.6577, 0.8328, 0.959], ["O", 0.6713, 0.3363, 0.962], ["Ga", 0.0455, 0.9766, 0.7232], ["O", 0.9425, 0.7999, 0.7439], ["Zr", 0.5492, 0.1609, 0.932], ["Zr", 0.4133, 0.6667, 0.8735], ["Ga", 0.2474, 0.0398, 0.7785], ["O", 0.0097, 0.9794, 0.9598], ["O", 0.1976, 0.3465, 0.9611], ["O", 0.1432, 0.4928, 0.6818], ["O", 0.6028, 0.0234, 0.9151], ["Ga", 0.9471, 0.1567, 0.7691], ["O", 0.3111, 0.2098, 0.7997], ["Ga", 0.1856, 0.3285, 0.8856], ["O", 0.4858, 0.4985, 0.958], ["O", 0.2607, 0.9997, 0.8552], ["O", 0.3595, 0.1756, 0.6398], ["O", 0.4553, 0.9703, 0.6405], ["Ga", 0.7971, 0.1038, 0.7154], ["O", 0.4971, 0.3158, 0.9143], ["Ga", 0.4702, 0.3578, 0.783], ["Zr", 0.3256, 0.5065, 0.6661], ["Zr", 0.463, 0.6696, 0.7378], ["O", 0.841, 0.4988, 0.6918], ["O", 0.5552, 0.4527, 0.6963], ["O", 0.3672, 0.1792, 0.9622], ["Zr", 0.4644, 0.8822, 0.7923], ["O", 0.2168, 0.1025, 0.743], ["O", 0.4506, 0.6792, 0.6933], ["Ga", 0.9537, 0.9106, 0.8134], ["O", 0.1619, 0.3577, 0.6392], ["Ga", 0.7196, 0.995, 0.9369], ["O", 0.3165, 0.8046, 0.8207], ["O", 0.6511, 0.8605, 0.6376], ["Ga", 0.7138, 0.3112, 0.7576], ["N", 0.3347, 0.6684, 0.9567], ["O", 0.2708, 0.359, 0.6998], ["O", 0.5802, 0.5083, 0.8054], ["Ga", 0.8147, 0.9973, 0.6543], ["O", 0.1547, 0.8641, 0.6396], ["N", 0.102, 0.8822, 0.7981], ["Zr", 0.5729, 0.4941, 0.8922], ["O", 0.8371, 0.2419, 0.7752], ["O", 0.1274, 0.2046, 0.8571], ["Ga", 0.1695, 0.2409, 0.82], ["Ga", 0.1219, 0.39, 0.7149], ["O", 0.9559, 0.4537, 0.6376], ["O", 0.4606, 0.466, 0.6412], ["Ga", 0.8355, 0.5021, 0.6541], ["Ga", 0.0275, 0.8258, 0.9448], ["O", 0.9491, 0.9627, 0.6399], ["Zr", 0.3018, 0.0061, 0.6683], ["N", 0.036, 0.8905, 0.907], ["N", 0.1863, 0.4088, 0.8076], ["O", 0.9477, 0.2517, 0.6966], ["Zr", 0.8997, 0.695, 0.8757], ["O", 0.8167, 0.504, 0.7497], ["O", 0.5464, 0.6799, 0.9062], ["O", 0.3745, 0.4636, 0.8804], ["O", 0.0024, 0.4802, 0.96], ["O", 0.6582, 0.3105, 0.8009], ["Ga", 0.0013, 0.3386, 0.6593], ["Ga", 0.2328, 0.444, 0.7703], ["Zr", 0.7532, 0.5905, 0.7122], ["O", 0.0645, 0.6813, 0.8552], ["O", 0.4083, 0.933, 0.6958], ["O", 0.0045, 0.0951, 0.8011], ["N", 0.0915, 0.4076, 0.9086], ["Zr", 0.9771, 0.6672, 0.774], ["Ga", 0.1707, 0.4903, 0.9453], ["O", 0.8637, 0.171, 0.6394], ["Zr", 0.0826, 0.5071, 0.8223], ["O", 0.3538, 0.0051, 0.9166]]}, "definitions": "The barrier for holes is the channel's valence edge less the insulator's, and that for electrons is the insulator's conduction edge less the channel's. By our own rule, the glass's valence edge passes over one filled level for every 20 anions, which in oxides usually puts it 0.2 to 0.7 eV under the highest, and with nitrogen can put it further. Its conduction edge passes over up to as many empty levels that are spread over fewer than ten atoms.", "run_times": ["r²SCAN and HSE06 on the channel's crystal (4 atoms): 11 s on 16 vCPUs (Intel Xeon).", "melt, quench and vibrations of the glass with PET-MAD, 6 runs (113 atoms): 1,336 to 2,490 s each on 4 vCPUs (AMD EPYC, Intel Xeon).", "r²SCAN relaxation of the glass in the DFT code, 6 runs (113 atoms): 384 to 1,225 s each on 16 vCPUs (Intel Xeon).", "levels of the glass in the DFT code, once with HSE06 and twice with dielectric-dependent PBE0, 6 runs (113 atoms): 429 to 1,126 s each on 16 vCPUs (Intel Xeon).", "melt and quench of the insulator on the channel with PET-MAD, 10 runs (295 atoms): 810 to 1,778 s each on 16 vCPUs (AMD EPYC, Intel Xeon).", "r²SCAN relaxation of the stack in the DFT code, 10 runs (385 atoms): 361 to 1,089 s each on 16 vCPUs (Intel Xeon)."]}